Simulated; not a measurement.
{"formula": "Cu6OF11", "space_group": "P1", "property": "electric field gradients and quadrupole couplings", "method": {"name": "r²SCAN", "program": "dft", "known_error": "In our tests on 74 crystals, none a known magnet or with a U, 83 quadrupole couplings lay typically 10% from the measured ones, but small ones can be far off, and in four salts with nearly degenerate d orbitals Fe's Mössbauer splittings were mostly 1.6 to 3 times too large."}, "notes": ["The gradients are for atoms at rest. Vzz is the tensor's principal value of largest size. A coupling is the size of eQVzz/h, for the isotope's tabulated quadrupole moment Q (Stone, IAEA, INDC(NDS)-0833, 2021). A site's number counts its element's sites in the structure's order.", "The gradients are those of the magnetic state, whose order, uneven filling of the orbitals or slight distortion can give a site a gradient or an asymmetry that the structure's symmetry forbids. Where it makes a site's atoms differ, the largest is given. An NQR line leaves out the hyperfine field of that order, which would split it.", "The remaining notes are on the crystal's structure and ground state.", "r²SCAN can choose the wrong magnetic order, or give one to a crystal that really has none."], "caution": "Some of these results are doubtful; see the notes after them.", "structure": {"cell": {"a": 4.556, "b": 4.553, "c": 9.775, "alpha": 89.25, "beta": 83.42, "gamma": 88.6}, "sites": [["Cu", "1a", 0, 0, 0], ["Cu", "1a", -0.0008, 0.9961, 0.3429], ["Cu", "1a", 0.4613, 0.5301, 0.4944], ["Cu", "1a", 0.4943, 0.495, 0.8278], ["Cu", "1a", 0.5017, 0.4969, 0.1662], ["Cu", "1a", 0.9957, 0.9961, 0.6551], ["O", "1a", 0.1879, 0.8314, 0.498], ["F", "1a", 0.2067, 0.8048, 0.8449], ["F", "1a", 0.2086, 0.8015, 0.1845], ["F", "1a", 0.2635, 0.3248, 0.6472], ["F", "1a", 0.2794, 0.3012, 0.3145], ["F", "1a", 0.2887, 0.2987, 0.9854], ["F", "1a", 0.699, 0.6984, 0.6758], ["F", "1a", 0.6982, 0.7156, 0.344], ["F", "1a", 0.714, 0.6984, 0.0159], ["F", "1a", 0.7583, 0.223, 0.4778], ["F", "1a", 0.7849, 0.1893, 0.8152], ["F", "1a", 0.7992, 0.193, 0.1612]], "relaxed_in": "r²SCAN", "starting_structure": "a calculated one from the Materials Project"}, "values": {"sites": {"Cu1": {"Vzz_1e21_V_per_m2": -20.0, "asymmetry": 0.11, "Vzz_axis": "at 89° to its shortest bond (to F)", "isotope": "63Cu", "quadrupole_coupling_size_MHz": 106, "highest_NQR_line_MHz": 53.3}, "Cu2": {"Vzz_1e21_V_per_m2": -9.5, "asymmetry": 0.08, "Vzz_axis": "towards a neighbouring O", "isotope": "63Cu", "quadrupole_coupling_size_MHz": 50.5, "highest_NQR_line_MHz": 25.3}, "Cu3": {"Vzz_1e21_V_per_m2": -17.8, "asymmetry": 0.34, "Vzz_axis": "at 89° to its shortest bond (to O)", "isotope": "63Cu", "quadrupole_coupling_size_MHz": 94.8, "highest_NQR_line_MHz": 48.3}, "Cu4": {"Vzz_1e21_V_per_m2": -19.1, "asymmetry": 0.05, "Vzz_axis": "at 89° to its shortest bond (to F)", "isotope": "63Cu", "quadrupole_coupling_size_MHz": 102, "highest_NQR_line_MHz": 50.9}, "Cu5": {"Vzz_1e21_V_per_m2": -20.1, "asymmetry": 0.06, "Vzz_axis": "at 89° to its shortest bond (to F)", "isotope": "63Cu", "quadrupole_coupling_size_MHz": 107, "highest_NQR_line_MHz": 53.6}, "Cu6": {"Vzz_1e21_V_per_m2": -12.9, "asymmetry": 0.39, "Vzz_axis": "at 89° to its shortest bond (to O)", "isotope": "63Cu", "quadrupole_coupling_size_MHz": 68.6, "highest_NQR_line_MHz": 35.2}, "O": {"Vzz_1e21_V_per_m2": -16.9, "asymmetry": 0.69, "isotope": "17O", "quadrupole_coupling_size_MHz": 10.5, "highest_NQR_line_MHz": 2.91}, "F1": {"Vzz_1e21_V_per_m2": 11.5, "asymmetry": 0.83}, "F2": {"Vzz_1e21_V_per_m2": 11.7, "asymmetry": 0.86}, "F3": {"Vzz_1e21_V_per_m2": 11.7, "asymmetry": 0.85}, "F4": {"Vzz_1e21_V_per_m2": 14.0, "asymmetry": 0.6}, "F5": {"Vzz_1e21_V_per_m2": 11.3, "asymmetry": 0.83}, "F6": {"Vzz_1e21_V_per_m2": 12.1, "asymmetry": 0.75}, "F7": {"Vzz_1e21_V_per_m2": 12.7, "asymmetry": 0.85}, "F8": {"Vzz_1e21_V_per_m2": 12.3, "asymmetry": 0.67}, "F9": {"Vzz_1e21_V_per_m2": 14.8, "asymmetry": 0.51}, "F10": {"Vzz_1e21_V_per_m2": 10.7, "asymmetry": 0.93}, "F11": {"Vzz_1e21_V_per_m2": -11.0, "asymmetry": 0.74}}}, "ground_state": {"method": "r²SCAN", "program": "dft", "energy_above_hull_meV_per_atom": 39, "magnetic_order": "ferrimagnetic", "kind_of_order_is_decided_in_this_method": false}, "notes_on_the_results": {"notes": ["By Löwdin's projections, Cu1's d orbitals hold 9.17 electrons, and dxy + dx²−y² − (dxz + dyz)/2 − dz² is −0.71, with z along the axis of Vzz; Cu4's d orbitals hold 9.18 electrons, and dxy + dx²−y² − (dxz + dyz)/2 − dz² is −0.71, with z along the axis of Vzz; Cu5's d orbitals hold 9.17 electrons, and dxy + dx²−y² − (dxz + dyz)/2 − dz² is −0.72, with z along the axis of Vzz. These counts move charge from anions to cations, so they compare only between sites with like neighbours, and to about 0.03 electron. A positive imbalance makes Vzz more positive, but uneven p orbitals, which aren't counted, often outweigh it.", "Where the asymmetry is near 1, Vzz's sign and axis say little.", "The remaining notes are on the crystal's structure and ground state.", "The magnetic order is undecided, since the lowest states are too close to rank with confidence.", "Without a U, the gap in r²SCAN of a compound with moments on an open d shell can be several times too narrow."]}, "run_times": {"this_property": ["r²SCAN single point with electric field gradients (18 atoms, 192 k-points, spin-polarised): 2.5 min on 16 vCPUs (AMD EPYC).", "r²SCAN single point (18 atoms, 192 k-points, spin-polarised): 2.8 min on 16 vCPUs (AMD EPYC).", "Together these used 84 vCPU-minutes."]}}